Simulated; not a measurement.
{"formula": "C10H10Br4MnN2", "space_group": "C2/c", "property": "lattice thermal conductivity", "of": {"temperature_K": 600}, "method": {"name": "the phonons' Boltzmann equation with three-phonon, four-phonon and isotope scattering but none by spins, and wave-like tunnelling between branches, on forces from r²SCAN+rVV10", "program": "The DFT code, phono3py 4.13 and FourPhonon 1.3, with our own scripts for the force constants", "known_error": "In our tests near 300 K, some in PBEsol, crystals that were too anharmonic for this method or had imaginary modes came out at 0.3 to 4 times the measured value."}, "notes": ["The forces are those of the antiferromagnetic state that was calculated, at 0 K. Heat that the spins carry is left out, and so is their scattering of phonons. That scattering would lower the lattice's part, above all where the spins are disordered. In our test at 300 K, MnF₂, MnO and MnTe, and NiO and Fe₂O₃ with a U, came out at 0.7 to 1.4 times their measured conductivities, but Cr₂O₃ at 3.4 times.", "An element's sites are numbered in the order in which the structure lists them.", "Wavevectors q are in the reciprocal axes of the conventional cell.", "The remaining notes are on the crystal's structure and ground state.", "Without a U, the gap in r²SCAN+rVV10 of a compound with moments on an open d shell can be several times too narrow.", "r²SCAN+rVV10 can choose the wrong magnetic order, or give one to a crystal that really has none."], "caution": "Some of these results are doubtful; see the notes after them.", "structure": {"cell": {"a": 15.831, "b": 13.103, "c": 7.006, "beta": 114.24}, "sites": [["N", "8f", 0.2242, 0.0831, 0.1352], ["H", "8f", 0.0481, 0.2415, 0.905], ["H", "8f", 0.0738, 0.0832, 0.3197], ["H", "8f", 0.2096, 0.2367, 0.1784], ["H", "8f", 0.2089, 0.4147, 0.7512], ["H", "8f", 0.2348, 0.0717, 0.5927], ["Mn", "4e", 0, 0.417, 0.25], ["C", "8f", 0.0472, 0.0798, 0.8332], ["C", "8f", 0.0861, 0.1705, 0.9368], ["C", "8f", 0.1, 0.0098, 0.3909], ["C", "8f", 0.1754, 0.17, 0.0894], ["C", "8f", 0.1892, 0.0061, 0.5421], ["Br", "8f", 0.1036, 0.4363, 0.0236], ["Br", "8f", 0.114, 0.2777, 0.4915]], "relaxed_in": "r²SCAN+rVV10", "starting_structure": "a measured one from the Crystallography Open Database"}, "values": {"conductivity_W_per_m_K": null}, "ground_state": {"method": "r²SCAN+rVV10", "program": "dft", "energy_above_hull_meV_per_atom": 178, "magnetic_order": "antiferromagnetic", "kind_of_order_is_decided_in_this_method": false}, "notes_on_the_results": {"notes": ["The conductivity isn't settled, since the calculation gives its phonons a mean width of 24.3% of their frequencies, counting none as over 100%, which is too wide for the method, whose limit is 8%. That width may be the method's error, since the crystal has stiff bonds, with phonons up to 3269 cm⁻¹, and where such bonds swing, as in a molecular ion, this method can overstate four-phonon scattering. Without four-phonon scattering, whose calculated rates are unsure once they are so high, the mean width would be 4.3%. The fitted force constants give no imaginary phonon.", "Much of the heat would pass by tunnelling between modes, which this method overestimates in a crystal of weakly bound layers, chains or molecules. The solution itself came to 1.45 W/(m K), as a mean over directions. That and the figures below may be far off, and count as no values. In our tests, crystals that were too anharmonic mostly came out at 0.4 to 0.9 times their measured conductivities, but CuI at 4 times. The force constants were fitted to the forces in 70 randomly displaced supercells, with Born charges found by perturbation theory with PBEsol+U, on the crystal as relaxed in that, with a U of 3.9 eV on Mn.", "By direction, the solution came to 1.02 W/(m K) along a, 2.20 along b and 0.55 along c, and its principal values are 0.33, 1.81 and 2.20. The lowest lies 23° from c. The lowest isn't settled, since much of it is tunnelling between modes, which this method overestimates across weakly bound layers or chains. The middle principal value, 1.81, may be too high, since 89% of it is tunnelling between modes, which this method overestimates across weakly bound chains or molecules.", "The heat capacity is 2.22 MJ/(m³ K). In displacements as large as classical thermal motion's, the cubic forces are 17% of the harmonic ones. The strongest bonds set that figure, which says little of a loosely held atom. Over all the modes, most of which carry little heat, the phonons' widths are on average 24.3% of their frequencies, and would be 4.3% without four-phonon scattering. Four-phonon collisions make 52% of the scattering of those that carry the heat.", "Half of the heat is carried by phonons below 39 cm⁻¹, and nine tenths below 78, in a spectrum that reaches 3269 and whose widest gap runs from 1660 to 3168. Half is carried by free paths of over 2.1 nm, in modes that hold 0.58% of the heat capacity. Half is carried by phonons that are faster than 1.7 km/s, and half by those that live longer than 0.92 ps. These medians follow whichever modes still carry the heat, so more scattering can raise them.", "By frequency, in steps of 20 cm⁻¹ from zero, the shares of the heat are 24, 31, 26, 9, 4 and 2%, with 4% above 120. By branch, counted from the lowest at each wavevector, the first 6 carry 21, 25, 22, 6, 3 and 2%, and the other 156 together 21%.", "These are the 8 modes with the largest shares of the heat on this mesh of 90 wavevectors, each with its number of equivalent wavevectors, its frequency, speed and lifetime, and their joint share: branch 2 at q = (1/3, 0, −1/5), ×2, 15 cm⁻¹, 1.9 km/s, 6.8 ps, 4.8%; branch 1 at q = (1/3, 1/3, −1/5), ×4, 17 cm⁻¹, 1.7 km/s, 4.9 ps, 4.5%; branch 2 at q = (0, 0, 1/5), ×2, 23 cm⁻¹, 2.4 km/s, 3.5 ps, 4.0%; branch 3 at q = (0, 0, 1/5), ×2, 43 cm⁻¹, 3.8 km/s, 1.3 ps, 3.8%; branch 3 at q = (1/3, 0, 0), ×2, 39 cm⁻¹, 5.1 km/s, 0.92 ps, 3.8%; branch 3 at q = (0, 1/3, 0), ×2, 35 cm⁻¹, 3.6 km/s, 1.3 ps, 3.3%; branch 1 at q = (1/3, 0, 0), ×2, 9 cm⁻¹, 1.5 km/s, 9.4 ps, 3.2%; branch 2 at q = (1/3, 1/3, 0), ×4, 33 cm⁻¹, 2.8 km/s, 1.3 ps, 3.2%. The modes nearest Γ also stand for the longer waves that the mesh misses, so their shares, and those of the lowest frequencies, depend on the mesh. The four-phonon rates are sampled at random, so the lifetime and share of a mode that is scattered mostly that way can be far off.", "It would be 15% higher without four-phonon scattering, the same with one isotope of each element, and the same by relaxation times, which treat every collision as resisting the flow. Tunnelling between modes gives 91% of it, or 1.3 W/(m K), which is left out of the shares of the heat above. In grains of 100 nm, whose walls scatter every phonon, it is 1.44 W/(m K), or 99% as much. That includes 1.3 W/(m K) of tunnelling, which was calculated again with the walls' scattering added to the modes' widths. Of the heat in those grains, tunnelling aside, half is carried below 39 cm⁻¹ and nine tenths below 78, and the lowest three branches carry 66%. Tunnelling isn't calculated again for the mean values without four-phonon scattering and with one isotope of each element, but is held at 1.3 W/(m K).", "By the fitted force constants, the lowest optical mode at Γ is 42 cm⁻¹, with 72% of its kinetic energy on Br (65% on Br2) and 21% on C; and the lowest mode of the waves that double the cell, at q = (1/2, 1/2, 0), is 18 cm⁻¹, moving the atoms mostly along c, with 69% of its kinetic energy on Br (35% on Br1 and 34% on Br2), 13% on Mn and 12% on C. Under 40 cm⁻¹ the fit can be off by tens of cm⁻¹, and can hide a weak instability. A mode can be low because its atoms are heavy, so these shares needn't show which atom is held most loosely.", "At 600 K its phonons are strongly damped. Heat then also shifts their frequencies, which is left out, and can change the value by a third or more. The widths and the four-phonon share may be too high, and the conductivity too low, since the crystal has stiff bonds, with phonons up to 3269 cm⁻¹, and where such bonds swing, as in a molecular ion, this method can overstate four-phonon scattering. Hydrogen's zero-point motion is large, and its effect on the force constants is left out. In our test, r²SCAN gave LiH 1.5 times its measured conductivity, and NaH 3 times a pressed pellet's.", "In its harmonic spectrum, by frozen waves, a mode at Γ or on the zone's boundary is too soft, beside the calculation's noise, to be sure of its frequency or that it's real.", "The remaining notes are on the crystal's structure and ground state.", "The magnetic order is undecided, since the lowest states are too close to rank with confidence.", "The gap depends on the order: in r²SCAN+rVV10 and on the same k-points, another state, with a net moment of 5.0 μB per formula unit, has a gap that is 0.08 eV narrower."]}, "run_times": {"this_property": ["Drawing of randomly displaced supercells: 9 s on 4 vCPUs (AMD EPYC).", "r²SCAN+rVV10 single point, 74 runs (spin-polarised): from 26 s (216 atoms, 4 k-points) to 3.4 min (270 atoms, 6 k-points) on 16 vCPUs, summing to 81 min.", "PBEsol+U single point (54 atoms, 18 k-points, spin-polarised): 15 s on 16 vCPUs (AMD EPYC).", "PBEsol+U relaxation, 2 runs (54 atoms, spin-polarised): 45 s (18 k-points, 10 steps) and 58 s (75 k-points, 2 steps) on 16 vCPUs.", "PBEsol+U single point with band energies, 3 runs (54 atoms, 75 k-points, spin-polarised): from 46 s (bands at 43 k-points) to 1.7 min (bands at 61 k-points) on 16 vCPUs (AMD EPYC), summing to 3.5 min.", "PBEsol+U DFPT permittivity and Born charges with their ground state (54 atoms, 36 k-points, further k-points of its own for the field's response, spin-polarised): 2.9 min on 16 vCPUs (AMD EPYC).", "phono3py and FourPhonon, phonon Boltzmann transport with three-phonon scattering and randomly sampled four-phonon processes, after a fit of force constants to given forces (54 atoms, 90 three-phonon q-points): 27 min on 16 vCPUs (AMD EPYC).", "Together these used 31 vCPU-hours."]}}